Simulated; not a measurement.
{"material": "amorphous SiO₂/largely crystalline HfO₂ with an oxide layer of 75% W and 25% Rb", "family": "dipole layers between amorphous silica and largely crystalline hafnia", "design": {"dopant": "W", "codopant": "Rb", "share": 25}, "added_cations_1e14_per_cm2": {"Rb": 1.81, "W": 5.44}, "method": "Learned potentials made this structure. NEP89 quenched the two films, and PET-MAD relaxed them, and then, with every mass set to 25 u, melted the middle of the stack at 5000 K, held it at 3200 K for 4.5 ps, cooled it to 1400 K in 9 ps and then to 100 K, and relaxed it. r²SCAN at 500 eV (PAW, Γ point, dipole correction) then relaxed it for up to 12 steps, towards 0.12 eV/Å. Atoms tagged 0 stayed where the potentials put them, and those tagged 2 moved as one body. The undoped stacks' and crystalline oxides' values were calculated beforehand in the DFT code, with the same PAW files. A threshold shift is the vacuum step of a blank, which is the same stack with a layer of HfO₂, less this stack's.", "check_against_measurements": "This method missed its check: for six elements, differences between mean shifts were 0.32 V off, where 0.25 was allowed and predicting no change gives 0.44. That supports a large change's direction, and not its size. The other quantities are unchecked. No measured shift was compared for Rb. No measured shift was compared for W.", "limits": "There is no silicon channel, gate metal or fixed charge, and the layer was put at the interface by hand. The potentials have no explicit long-range electrostatics. PET-MAD's energies favour large dipoles more than r²SCAN's do, so it probably exaggerates differences between layers. The slab's free faces can set its gap. The melt's height is fixed by an assumed volume for each oxide, which the added thickness mostly repeats.", "note": "This is one small glass. Its step scatters from glass to glass by 0.6 to 1.2 V, depending on the layer, so only the mean of many is a prediction. A state's shares are as the DFT code divides it among the atoms, and another division would give other shares.", "zero_of_the_shifts": "The blank only adds HfO₂ to HfO₂, which should shift nothing, yet its vacuum step lies 0.26 ± 0.05 V from that of the stack with no layer, for an unknown cause. So the zero of these shifts is unsure by about that much, and those from the blank were mostly more negative than the measured ones.", "threshold_shift_of_all_cells_V": {"mean": -0.943, "standard_error": 0.091, "cells": 125, "mean_from_the_stack_with_no_layer": -0.665}, "r2SCAN": {"vacuum_step_hafnia_less_silica_eV": -1.545, "slab_gap_eV": 2.868, "highest_filled_state_shares": {"O": 0.95, "Si": 0.0, "Hf": 0.05, "W": 0.0, "Rb": 0.0}, "lowest_empty_state_shares": {"O": 0.38, "Si": 0.0, "Hf": 0.06, "W": 0.56, "Rb": 0.0}, "threshold_shift_V": -0.4, "largest_force_left_eV_per_angstrom": 0.113, "dopants": {"Rb": {"effective_coordination_number": 6.01, "oxygen_bond_angstrom": 2.988, "share_of_its_oxygens_on_Si": 0.25, "share_of_its_oxygens_on_Hf": 0.67}, "W": {"effective_coordination_number": 4.5, "oxygen_bond_angstrom": 1.833, "share_of_its_oxygens_on_Si": 0.11, "share_of_its_oxygens_on_Hf": 0.78}}, "Si_O_Si_bridges": 46, "oxygens_on_one_Si": 5, "O_O_bonds": 0}, "structure_from_the_learned_potentials": {"cell_angstrom": [10.5, 10.5, 31.0], "elements": "O O O O O Si Si O Si Si Si Si O O O O O O Si O O O Si O Si Si O Si Si O O O O O O Si O O O O Si O O O O Si Si Si O O O Si Si Si O O O O O O O Si O O O Si O O Si Si O O Hf Hf O Hf Hf O Hf O O O O O Hf O O O O Hf O O Hf Hf Hf Hf Hf O Hf O O Hf Hf O O O O O O O O Hf O O Hf O Hf O O O O O Hf O O Hf O O O O O Hf O O O O Hf O Hf O O O Hf O W O O O O O W O O W W Rb O O O O Rb O O O W O O O O O W", "tags": "111000101010110100111100010011000101110011101011010100111101110001110000212121122211121111122121111122212111222222222221211111122122211121121222111111111111111111111111111", "positions_angstrom": [[7.862, 0.752, 10.389], [0.918, 7.917, 9.64], [0.446, 7.87, 12.33], [3.056, 2.138, 5.556], [9.836, 2.84, 7.849], [6.588, 8.017, 8.805], [1.441, 7.131, 13.372], [6.633, 6.939, 7.601], [3.018, 9.801, 10.326], [5.746, 5.693, 7.113], [7.189, 4.366, 12.506], [9.728, 3.36, 6.294], [9.51, 9.334, 10.623], [4.723, 2.078, 12.632], [7.892, 8.933, 8.651], [3.754, 0.602, 10.876], [4.562, 0.267, 6.723], [6.863, 2.815, 7.789], [6.838, 7.306, 11.91], [0.682, 3.654, 11.593], [7.914, 3.215, 11.572], [6.598, 7.387, 10.305], [1.737, 2.535, 6.39], [1.404, 1.349, 7.466], [3.181, 6.99, 6.969], [1.794, 6.606, 9.398], [0.522, 5.616, 8.798], [4.098, 9.515, 7.59], [0.439, 8.728, 10.942], [2.546, 3.731, 14.807], [2.936, 9.624, 8.741], [5.341, 8.984, 8.479], [10.031, 4.957, 6.419], [9.85, 1.44, 12.034], [1.696, 6.51, 6.568], [0.752, 2.015, 11.483], [3.678, 8.432, 10.947], [2.929, 7.697, 13.409], [3.284, 7.019, 8.603], [5.412, 4.876, 8.475], [3.569, 0.899, 12.555], [0.721, 1.715, 9.887], [9.258, 9.938, 14.806], [1.871, 3.975, 7.158], [5.642, 4.505, 12.076], [6.883, 3.196, 6.194], [1.876, 4.703, 11.802], [4.717, 3.3, 11.569], [3.531, 8.483, 6.467], [3.23, 3.884, 11.626], [0.426, 2.668, 5.434], [4.094, 8.386, 12.512], [5.512, 3.273, 8.589], [0.095, 1.511, 8.421], [7.666, 5.941, 12.312], [7.405, 7.944, 15.081], [2.148, 5.923, 10.784], [1.445, 5.53, 13.153], [6.562, 4.777, 6.064], [4.207, 9.909, 13.011], [1.543, 9.884, 11.034], [8.633, 10.107, 9.498], [9.449, 0.382, 8.323], [4.343, 6.039, 6.389], [8.344, 2.953, 5.586], [8.259, 1.606, 11.748], [5.306, 2.861, 10.124], [7.635, 8.64, 12.466], [0.892, 5.282, 7.259], [4.426, 1.811, 6.347], [4.299, 2.592, 7.77], [5.72, 2.302, 5.499], [7.369, 1.836, 25.136], [0.427, 2.992, 21.43], [2.116, 0.693, 25.556], [1.225, 2.934, 18.282], [3.868, 1.843, 25.136], [7.505, 6.599, 19.96], [7.285, 2.023, 14.927], [2.113, 5.946, 25.564], [0.365, 3.096, 23.557], [9.116, 8.386, 25.505], [5.429, 4.412, 21.742], [10.448, 9.108, 19.797], [3.735, 3.283, 21.394], [5.62, 0.692, 25.559], [4.66, 1.604, 21.189], [9.94, 2.928, 17.227], [4.205, 7.042, 19.448], [0.539, 8.156, 21.477], [10.164, 1.136, 21.286], [0.363, 5.622, 23.749], [3.863, 7.096, 25.133], [2.42, 6.057, 19.235], [9.116, 9.754, 24.027], [5.861, 0.423, 20.311], [7.436, 8.1, 21.461], [5.878, 2.224, 18.742], [8.339, 2.577, 18.441], [1.94, 2.454, 20.147], [9.113, 5.944, 25.566], [0.365, 1.839, 25.136], [5.617, 9.757, 24.03], [9.099, 9.465, 21.913], [5.615, 5.948, 25.563], [7.824, 1.352, 20.061], [3.238, 1.05, 14.39], [2.144, 7.056, 20.975], [7.368, 0.371, 23.738], [5.615, 3.135, 25.51], [9.116, 3.131, 25.519], [2.115, 9.76, 24.027], [2.112, 8.388, 25.499], [0.365, 8.348, 23.546], [7.366, 7.093, 25.136], [0.365, 0.374, 23.741], [9.115, 4.503, 24.044], [7.375, 3.094, 23.557], [5.612, 8.389, 25.505], [9.896, 0.856, 18.631], [3.866, 8.348, 23.547], [2.136, 9.4, 21.868], [9.907, 0.995, 16.272], [8.014, 1.104, 16.911], [3.727, 4.592, 19.843], [5.582, 5.608, 20.135], [9.333, 4.388, 21.829], [7.37, 8.343, 23.549], [3.865, 5.621, 23.75], [5.776, 9.62, 21.879], [3.869, 0.374, 23.743], [5.616, 4.509, 24.041], [2.117, 3.134, 25.511], [9.244, 2.1, 14.821], [1.655, 4.74, 17.934], [4.492, 9.673, 19.66], [0.364, 7.095, 25.133], [5.378, 5.051, 17.943], [3.938, 8.424, 21.147], [9.114, 0.688, 25.557], [7.615, 9.44, 19.897], [7.368, 5.62, 23.749], [2.113, 4.507, 24.04], [3.867, 3.096, 23.554], [3.077, 2.328, 15.595], [0.842, 7.343, 14.896], [10.056, 3.524, 19.639], [1.971, 7.453, 17.721], [9.209, 6.92, 21.604], [3.526, 2.852, 17.504], [5.395, 3.345, 17.446], [0.036, 6.07, 19.611], [7.695, 4.325, 19.462], [0.641, 7.964, 16.631], [7.664, 9.409, 14.203], [5.954, 8.292, 17.378], [7.286, 3.839, 14.019], [6.47, 10.476, 15.042], [2.002, 1.519, 12.383], [9.654, 7.297, 17.162], [9.737, 4.82, 15.091], [0.571, 9.722, 16.684], [7.497, 1.014, 13.057], [5.063, 2.6, 15.668], [9.281, 0.016, 20.173], [5.407, 7.459, 12.685], [1.984, 4.202, 21.979], [1.536, 1.722, 16.516], [5.584, 7.138, 21.511], [7.134, 3.4, 16.765], [9.041, 5.418, 20.312]]}, "structure_after_r2SCAN": {"cell_angstrom": [10.5, 10.5, 31.0], "elements": "O O O O O Si Si O Si Si Si Si O O O O O O Si O O O Si O Si Si O Si Si O O O O O O Si O O O O Si O O O O Si Si Si O O O Si Si Si O O O O O O O Si O O O Si O O Si Si O O Hf Hf O Hf Hf O Hf O O O O O Hf O O O O Hf O O Hf Hf Hf Hf Hf O Hf O O Hf Hf O O O O O O O O Hf O O Hf O Hf O O O O O Hf O O Hf O O O O O Hf O O O O Hf O Hf O O O Hf O W O O O O O W O O W W Rb O O O O Rb O O O W O O O O O W", "tags": "111000101010110100111100010011000101110011101011010100111101110001110000212121122211121111122121111122212111222222222221211111122122211121121222111111111111111111111111111", "positions_angstrom": [[7.886, 0.731, 10.415], [0.945, 7.899, 9.653], [0.473, 7.842, 12.332], [3.056, 2.138, 5.556], [9.836, 2.84, 7.849], [6.588, 8.017, 8.805], [1.478, 7.095, 13.359], [6.633, 6.939, 7.601], [3.033, 9.783, 10.327], [5.746, 5.693, 7.113], [7.263, 4.362, 12.492], [9.728, 3.36, 6.294], [9.532, 9.312, 10.612], [4.794, 2.044, 12.607], [7.892, 8.933, 8.651], [3.791, 0.57, 10.877], [4.562, 0.267, 6.723], [6.863, 2.815, 7.789], [6.894, 7.321, 11.921], [0.741, 3.615, 11.572], [7.978, 3.201, 11.564], [6.633, 7.415, 10.32], [1.737, 2.535, 6.39], [1.404, 1.349, 7.466], [3.181, 6.99, 6.969], [1.806, 6.583, 9.399], [0.522, 5.616, 8.798], [4.098, 9.515, 7.59], [0.459, 8.711, 10.948], [2.892, 3.827, 14.76], [2.936, 9.624, 8.741], [5.341, 8.984, 8.479], [10.031, 4.957, 6.419], [9.908, 1.403, 12.026], [1.696, 6.51, 6.568], [0.807, 1.98, 11.478], [3.71, 8.415, 10.931], [2.977, 7.642, 13.381], [3.284, 7.019, 8.603], [5.412, 4.876, 8.475], [3.622, 0.882, 12.55], [0.751, 1.682, 9.88], [9.35, 9.963, 14.859], [1.871, 3.975, 7.158], [5.706, 4.477, 12.099], [6.883, 3.196, 6.194], [1.917, 4.674, 11.806], [4.769, 3.289, 11.577], [3.531, 8.483, 6.467], [3.285, 3.875, 11.657], [0.426, 2.668, 5.434], [4.126, 8.361, 12.49], [5.512, 3.273, 8.589], [0.095, 1.511, 8.421], [7.718, 5.945, 12.29], [7.464, 7.98, 15.173], [2.172, 5.889, 10.777], [1.464, 5.495, 13.156], [6.562, 4.777, 6.064], [4.208, 9.877, 13.029], [1.568, 9.86, 11.056], [8.647, 10.096, 9.499], [9.449, 0.382, 8.323], [4.343, 6.039, 6.389], [8.344, 2.953, 5.586], [8.321, 1.595, 11.754], [5.331, 2.86, 10.123], [7.694, 8.628, 12.535], [0.892, 5.282, 7.259], [4.426, 1.811, 6.347], [4.299, 2.592, 7.77], [5.72, 2.302, 5.499], [7.62, 1.999, 25.148], [0.707, 3.109, 21.437], [2.367, 0.855, 25.567], [1.489, 3.067, 18.298], [4.119, 2.005, 25.148], [7.728, 6.692, 20.052], [7.484, 2.06, 14.942], [2.364, 6.109, 25.575], [0.616, 3.258, 23.569], [9.367, 8.548, 25.517], [5.67, 4.607, 21.736], [10.716, 9.245, 19.787], [3.99, 3.46, 21.398], [5.872, 0.855, 25.571], [4.972, 1.807, 21.19], [10.188, 3.053, 17.216], [4.398, 7.253, 19.422], [0.776, 8.34, 21.503], [10.48, 1.239, 21.258], [0.614, 5.784, 23.761], [4.115, 7.259, 25.145], [2.622, 6.236, 19.211], [9.368, 9.916, 24.038], [6.135, 0.593, 20.32], [7.679, 8.248, 21.479], [6.178, 2.325, 18.74], [8.606, 2.686, 18.424], [2.245, 2.601, 20.168], [9.365, 6.107, 25.578], [0.616, 2.002, 25.148], [5.868, 9.92, 24.042], [9.354, 9.615, 21.921], [5.867, 6.111, 25.574], [8.114, 1.508, 20.088], [3.373, 1.096, 14.419], [2.338, 7.228, 20.951], [7.619, 0.534, 23.75], [5.866, 3.297, 25.522], [9.368, 3.293, 25.53], [2.366, 9.922, 24.039], [2.364, 8.55, 25.511], [0.616, 8.51, 23.558], [7.618, 7.256, 25.147], [0.616, 0.537, 23.752], [9.366, 4.666, 24.056], [7.626, 3.256, 23.569], [5.863, 8.551, 25.517], [10.133, 0.955, 18.594], [4.118, 8.511, 23.559], [2.386, 9.576, 21.878], [10.161, 1.149, 16.223], [8.258, 1.244, 16.876], [3.928, 4.808, 19.878], [5.76, 5.827, 20.141], [9.594, 4.524, 21.82], [7.622, 8.506, 23.561], [4.116, 5.783, 23.762], [6.023, 9.796, 21.887], [4.12, 0.537, 23.755], [5.867, 4.671, 24.053], [2.369, 3.296, 25.522], [9.457, 2.198, 14.773], [1.933, 4.86, 17.936], [4.73, 9.883, 19.659], [0.615, 7.258, 25.144], [5.63, 5.14, 17.998], [4.165, 8.628, 21.131], [9.366, 0.85, 25.568], [7.882, 9.58, 19.919], [7.619, 5.783, 23.761], [2.364, 4.669, 24.051], [4.119, 3.259, 23.566], [3.341, 2.417, 15.584], [0.918, 7.346, 14.893], [10.365, 3.595, 19.648], [2.215, 7.608, 17.634], [9.49, 7.075, 21.583], [3.805, 2.955, 17.504], [5.661, 3.447, 17.458], [0.261, 6.168, 19.529], [8.054, 4.48, 19.359], [0.853, 8.128, 16.574], [7.758, 9.427, 14.273], [5.361, 8.599, 17.039], [7.398, 3.861, 14.01], [6.596, 10.528, 15.11], [2.049, 1.487, 12.404], [9.866, 7.605, 17.225], [9.538, 5.1, 15.282], [0.903, 9.888, 16.494], [7.602, 1.027, 13.099], [5.32, 2.618, 15.692], [9.545, 0.147, 20.159], [5.453, 7.459, 12.681], [2.229, 4.358, 21.994], [1.783, 1.894, 16.523], [5.787, 7.341, 21.506], [7.372, 3.548, 16.734], [9.301, 5.545, 20.307]]}, "run_times": ["melt and quench of 2 cells with the learned potential PET-MAD, 64 runs (171 atoms): 2,789 to 5,677 s each on 4 vCPUs (AMD EPYC, Intel Xeon).", "r²SCAN relaxation, 128 runs (171 atoms): 146 to 1,477 s each on 16 vCPUs (AMD EPYC, Intel Xeon).", "HSE06 single point, 4 runs (171 atoms): 483 to 1,180 s each on 16 vCPUs (AMD EPYC, Intel Xeon)."]}